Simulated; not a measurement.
{"formula": "ScNbO4", "space_group": "P2/c", "property": "point defect", "of": {"defect": "Sc vacancy"}, "method": {"name": "HSE06 supercell at one k-point, with the atoms relaxed from where r²SCAN left them after a search in PBEsol, and corrected for its size, with r²SCAN's changes of energy in a larger supercell of 240 atoms", "program": "VASP 6.6.1, with our DFT code for the band gap and the permittivities, and pydefect 0.10.1 for the correction", "known_error": "This sort of defect wasn't checked systematically, but donors' levels deeper than 0.1 eV were 0.3 eV from measured ones on average, and anion vacancies' 0.5 eV; those tests had no larger supercell and no relaxation in the hybrid."}, "notes": ["Charges from +3 to −3 were calculated, in a supercell of 96 atoms whose images lie 11.2 Å apart. There, at one mean-value k-point, away from Γ, VASP relaxed 52 defect structures with PBEsol, and then, with r²SCAN, the best at each charge that the defect held. A relaxation stops, often at its first step in the second functional, once it is predicted to gain under 4 meV more in the first or 8 meV in the second, and that gain is counted. One that runs out of steps may have up to 50 meV left. The size correction (after Kumagai and Oba) uses a static permittivity of 19 to 32 by axis.", "At a charge of −1 or above, the vacancy's holes can bond the anions around it in many ways. So further starting structures brought those anions together, or moved one towards the empty site. The most promising new structures, if any, were also relaxed in r²SCAN, and count where it finds them clearly lower. A still lower one isn't ruled out.", "Only the nearest neighbours are listed, so longer bonds may be left out.", "In such a compound of Nb, HSE06's gap may be too wide as well as too narrow, and the levels' depths err with it.", "The remaining notes are on the crystal's structure and ground state.", "In a wide-gap oxide of Ti, V, Nb, Ta, Mo or W, the gap in r²SCAN is typically 0 to 15% below the measured edge of absorption, by our tests."], "caution": "Some of these results are doubtful; see the notes after them.", "values": {"host_band_gap_eV": 5.21, "stable_charges": [2, 1, -3], "further_charges_may_be_stable": true, "transition_levels": [{"charges": "+2/+1", "above_valence_band_eV": 1.56, "below_conduction_band_eV": 3.65}, {"charges": "+1/-3", "above_valence_band_eV": 1.69, "below_conduction_band_eV": 3.52}]}, "structure": {"cell": {"a": 4.821, "b": 5.689, "c": 5.093, "beta": 91.08}, "sites": [["Sc", "2e", 0, 0.1824, 0.25], ["Nb", "2f", 0.5, 0.6838, 0.25], ["O", "4g", 0.236, 0.1144, 0.5928], ["O", "4g", 0.2815, 0.3937, 0.0621]], "relaxed_in": "r²SCAN", "starting_structure": "a calculated one from the Materials Project"}, "ground_state": {"method": "r²SCAN", "program": "our DFT code", "energy_above_hull_meV_per_atom": 0, "magnetic_order": "none"}, "notes_on_the_results": {"notes": ["VASP then relaxed the perfect cell and eight of the defect's structures in HSE06, on the same lattice. The perfect cell's atoms moved by up to 0.02 Å, which gained 0.12 eV, and the defect's structures were given the same moves beforehand. The valence-band top is the perfect cell's highest level, moved by r²SCAN's step from its k-point to the true top. The gap of 5.21 eV is HSE06's by our DFT code on r²SCAN's structure, plus the 0.08 eV by which relaxing widened it at the cell's k-point.", "With r²SCAN, VASP also relaxed the states that are stable or nearly so in a larger supercell, of 240 atoms whose images lie 15.4 Å apart, and corrected them likewise. That changed their energies by +0.22 eV at +3, +0.19 eV at +2, +0.08 eV at +1, +0.03 eV at 0, +0.01 eV at −1, −0.24 eV at −2 and +0.03 eV at −3. HSE06 wasn't run in that cell, and its energies at those charges are given the same changes. A still larger cell might move a level by up to as much again, either way.", "As the Fermi level rises through the gap, the defect's charge goes from +2 to +1, then −3. (+2/+1) lies 1.56 eV above the valence-band top and 3.65 eV below the conduction-band bottom. (+1/−3) lies 1.69 eV above the valence-band top and 3.52 eV below the conduction-band bottom. It takes more than one electron at once (negative U), and there the charge 0 lies 0.18 eV higher, −1 lies 0.49 eV higher and −2 lies 0.17 eV higher.", "Counting from the valence-band top, the study from r²SCAN's energies, in HSE06's gap of 5.13 eV on r²SCAN's structure, has (+3/+2) at 0.27 eV; (+2/+1) at 1.57 eV; (+1/−3) at 1.60 eV.", "At a charge of −3, its 6 nearest O (at first 2.07 to 2.20 Å away) move about 0.15 Å outwards. At a charge of +1, one O atom nearby moves 2.2 Å, into the empty site, and then has 2 O at 1.41 to 1.44 Å. At a charge of +2, with one unpaired electron and 85% of the atoms' spin on two O, one O atom nearby moves 2.1 Å, into the empty site, and then has 2 O at 1.31 to 1.36 Å.", "At a charge of −1 it can rearrange, but the best such structure that was found misses being stable by 0.49 eV where it comes nearest: its 6 nearest O (at first 2.07 to 2.20 Å away) move by up to 0.2 Å outwards and 0.1 Å inwards, and two O have formed a bond of 1.44 Å.", "The defect's own relaxation in HSE06 gained 0.25 eV at +3, 0.12 eV at +2, 0.09 eV at +1, 0.06 eV at 0, 0.03 eV at −1, 0.04 eV at −2 and 0.02 eV at −3.", "The following capture's numbers are only for information, and aren't settled, since one of its two states isn't counted as stable. At a charge of +1 the defect can capture an electron from the conduction-band bottom, which frees 3.34 eV. The atoms then rearrange, by 11.6 amu^½ Å in mass-weighted distance, and give 2.90 eV to phonons, so the emission peaks at 0.44 eV. Of that relaxation, 0.25 eV is the correction for the cell's size, mostly for the ions' polarisation beyond it. The motion and its forces are only those within the cell. An atom moves by 1.5 Å or more, so that distance is too long if a like site lies nearer. By the forces that set off that motion, the phonons' mean energy is 32 meV, and so the Huang–Rhys factor is 90. That makes the band 0.72 eV wide at half its height in the cold, and 0.97 eV at 300 K. The two states' parabolas cross 0.02 eV up, which is the classical barrier to capture without light. Any error in HSE06's gap passes into these energies. This capture is at the level (+1/0), 1.87 eV above the valence-band top and 3.34 eV below the conduction-band bottom. That isn't among the levels above, since the state at a charge of 0 misses being stable by 0.18 eV where it comes nearest. In that state, with one unpaired electron and 94% of the atoms' spin on two O, one O atom nearby moves 1.1 Å, and then has 1 O at 1.31 Å, while one other O atom moves 0.7 Å.", "The study in r²SCAN has these doubts, which the hybrid hasn't tested. With the Fermi level at the valence-band top, Nb on Sc's site and a distant vacancy of Nb together cost 2.8 eV less, so there this vacancy may turn into such a pair."]}, "run_times": {"this_property": ["Our DFT code, r²SCAN single point (12 atoms, 72 k-points): 7 s on 4 vCPUs (AMD EPYC).", "Our DFT code, HSE06 single point with band energies (12 atoms, 40 k-points, bands at 12 k-points): 70 s on 16 vCPUs (AMD EPYC).", "Our DFT code, r²SCAN single point with band energies (12 atoms, 144 k-points, bands at 4 k-points): 11 s on 4 vCPUs (AMD EPYC).", "Our DFT code, r²SCAN DFPT Γ-point phonons, permittivity and Born charges with their ground state (12 atoms, 72 k-points, further k-points of its own for the field's response): 17 s on 16 vCPUs (AMD EPYC).", "pydefect, finite-size charge corrections, 81 runs: 1 to 6 s each on 4 vCPUs, summing to 3.4 min.", "Its runs, timed or not, include those on the perfect crystal, and the semilocal search for the defect's structures."]}}